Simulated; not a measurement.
{"material": "amorphous SiO₂/largely crystalline HfO₂ with an oxide layer of 75% Be and 25% In", "family": "dipole layers between amorphous silica and largely crystalline hafnia", "design": {"dopant": "In", "codopant": "Be", "share": 75}, "added_cations_1e14_per_cm2": {"Be": 5.44, "In": 1.81}, "method": "Learned potentials made this structure. NEP89 quenched the two films, and PET-MAD relaxed them, and then, with every mass set to 25 u, melted the middle of the stack at 5000 K, held it at 3200 K for 4.5 ps, cooled it to 1400 K in 9 ps and then to 100 K, and relaxed it. r²SCAN at 500 eV (PAW, Γ point, dipole correction) then relaxed it for up to 12 steps, towards 0.12 eV/Å. Atoms tagged 0 stayed where the potentials put them, and those tagged 2 moved as one body. The undoped stacks' and crystalline oxides' values were calculated beforehand in the DFT code, with the same PAW files. A threshold shift is the vacuum step of a blank, which is the same stack with a layer of HfO₂, less this stack's.", "check_against_measurements": "This method missed its check: for six elements, differences between mean shifts were 0.32 V off, where 0.25 was allowed and predicting no change gives 0.44. That supports a large change's direction, and not its size. The other quantities are unchecked. No measured shift was compared for Be. No measured shift was compared for In.", "limits": "There is no silicon channel, gate metal or fixed charge, and the layer was put at the interface by hand. The potentials have no explicit long-range electrostatics. PET-MAD's energies favour large dipoles more than r²SCAN's do, so it probably exaggerates differences between layers. The slab's free faces can set its gap. The melt's height is fixed by an assumed volume for each oxide, which the added thickness mostly repeats.", "note": "This is one small glass. Its step scatters from glass to glass by 0.6 to 1.2 V, depending on the layer, so only the mean of many is a prediction. A state's shares are as the DFT code divides it among the atoms, and another division would give other shares.", "zero_of_the_shifts": "The blank only adds HfO₂ to HfO₂, which should shift nothing, yet its vacuum step lies 0.26 ± 0.05 V from that of the stack with no layer, for an unknown cause. So the zero of these shifts is unsure by about that much, and those from the blank were mostly more negative than the measured ones.", "threshold_shift_of_all_cells_V": {"mean": 0.143, "standard_error": 0.076, "cells": 128, "mean_from_the_stack_with_no_layer": 0.407}, "r2SCAN": {"vacuum_step_hafnia_less_silica_eV": -2.47, "slab_gap_eV": 3.289, "highest_filled_state_shares": {"O": 0.95, "Si": 0.03, "Hf": 0.0, "Be": 0.01, "In": 0.01}, "lowest_empty_state_shares": {"O": 0.51, "Si": 0.05, "Hf": 0.07, "Be": 0.02, "In": 0.35}, "threshold_shift_V": 1.923, "largest_force_left_eV_per_angstrom": 0.119, "dopants": {"Be": {"effective_coordination_number": 3.22, "oxygen_bond_angstrom": 1.588, "share_of_its_oxygens_on_Si": 0.45, "share_of_its_oxygens_on_Hf": 0.65}, "In": {"effective_coordination_number": 4.05, "oxygen_bond_angstrom": 2.105, "share_of_its_oxygens_on_Si": 0.89, "share_of_its_oxygens_on_Hf": 0.22}}, "Si_O_Si_bridges": 39, "oxygens_on_one_Si": 18, "O_O_bonds": 0}, "structure_from_the_learned_potentials": {"cell_angstrom": [10.5, 10.5, 28.0], "elements": "O O Si Si O O O O O Si O O O Si Si Si O O Si O Si O O Si O Si O Si O O O O O O O Si Si O Si O Si Si Si O O O Si Si O Si O O O O Si O O Si O O O O O O Si O O O O O Si O Hf O O O O Hf Hf Hf O O O O O Hf O Hf O Hf O O O O Hf Hf O O Hf O O O Hf Hf Hf O O O O Hf O O Hf O O Hf Hf O O O O O O O O Hf O Hf O O O O Hf O O O Hf Hf O Hf O O Hf O Be O O O O In O Be Be O O Be O In O Be Be", "tags": "01011100010100111110101100111011011000000010000101000001101110110101001122121222111121212111222212121112122211222112112212211112111212212221121211111111111111111", "positions_angstrom": [[4.548, 9.423, 6.279], [9.74, 3.617, 9.355], [1.286, 8.733, 8.888], [0.943, 1.015, 9.941], [4.55, 2.52, 15.443], [4.154, 0.312, 10.423], [8.358, 1.677, 8.45], [8.595, 7.397, 7.743], [8.01, 4.345, 7.555], [4.612, 6.661, 10.258], [7.079, 8.586, 5.79], [10.176, 1.276, 10.959], [4.397, 6.359, 8.666], [4.321, 5.8, 7.17], [5.956, 9.227, 15.636], [4.306, 1.126, 14.584], [8.484, 8.39, 10.061], [3.89, 8.037, 10.605], [9.058, 4.436, 10.57], [0.946, 1.65, 8.432], [9.32, 7.269, 9.186], [2.76, 8.645, 8.201], [6.264, 1.513, 9.777], [4.092, 4.074, 11.98], [8.089, 6.135, 5.564], [7.242, 4.876, 6.21], [6.88, 1.674, 17.419], [3.695, 1.792, 9.923], [4.8, 10.36, 15.486], [6.336, 0.711, 5.308], [3.973, 5.452, 11.141], [2.929, 3.722, 13.028], [6.229, 2.314, 7.347], [7.074, 9.396, 14.518], [10.126, 4.184, 14.519], [0.662, 1.818, 6.821], [0.393, 9.435, 6.214], [3.767, 2.085, 8.281], [6.037, 2.273, 5.749], [2.039, 2.406, 6.245], [8.977, 3.139, 8.019], [6.831, 1.205, 8.348], [9.981, 0.784, 12.496], [0.237, 0.528, 5.915], [6.647, 10.227, 7.727], [4.456, 2.57, 5.608], [3.451, 2.866, 6.864], [8.348, 9.122, 13.561], [1.895, 8.942, 5.772], [9.589, 5.124, 13.248], [9.952, 2.892, 6.736], [6.951, 3.549, 5.238], [3.434, 4.455, 7.146], [9.718, 8.455, 5.62], [8.378, 7.651, 6.156], [4.426, 2.904, 10.894], [2.176, 1.881, 10.517], [3.227, 8.516, 6.627], [8.512, 0.027, 12.663], [7.601, 3.925, 11.031], [0.698, 10.295, 12.847], [3.613, 6.975, 6.299], [5.514, 4.304, 12.896], [6.241, 6.819, 10.637], [6.135, 9.835, 6.229], [8.957, 5.942, 9.984], [0.512, 7.299, 9.065], [10.083, 4.445, 11.843], [0.296, 9.447, 7.827], [5.799, 5.492, 6.604], [7.2, 8.089, 11.036], [1.27, 9.898, 10.022], [1.502, 0.193, 21.232], [5.336, 8.947, 20.753], [4.112, 3.458, 18.276], [0.133, 0.197, 22.705], [1.197, 7.307, 19.177], [9.339, 1.943, 22.333], [1.501, 7.193, 21.231], [9.339, 8.941, 22.335], [6.571, 3.657, 19.109], [1.138, 5.798, 16.777], [0.418, 8.507, 16.716], [9.69, 8.874, 14.45], [5.382, 7.196, 22.711], [5.326, 5.322, 18.626], [8.193, 0.193, 22.761], [2.587, 4.267, 17.187], [2.613, 1.943, 20.949], [0.156, 5.671, 18.671], [1.643, 2.813, 16.29], [8.608, 6.648, 16.086], [0.134, 7.196, 22.706], [8.193, 3.694, 22.76], [4.086, 8.942, 22.336], [6.75, 7.193, 21.238], [9.152, 7.326, 18.605], [0.086, 5.449, 20.748], [1.169, 9.743, 14.672], [7.861, 1.943, 20.949], [1.406, 0.008, 18.815], [10.383, 6.492, 13.539], [3.378, 7.19, 16.253], [1.501, 3.693, 21.232], [5.335, 9.018, 18.642], [8.193, 7.192, 22.762], [5.382, 0.195, 22.71], [7.862, 5.444, 20.948], [3.493, 8.688, 17.742], [5.317, 1.888, 18.694], [7.864, 8.942, 20.949], [5.382, 3.695, 22.712], [4.085, 5.443, 22.338], [7.458, 3.356, 15.151], [1.267, 3.918, 18.827], [4.086, 1.942, 22.338], [5.512, 4.152, 14.971], [6.171, 7.165, 18.982], [0.087, 8.948, 20.749], [5.335, 5.448, 20.754], [3.602, 6.027, 18.011], [0.133, 3.694, 22.704], [2.941, 3.694, 22.76], [2.702, 0.893, 14.328], [0.704, 0.473, 16.087], [0.299, 1.559, 17.536], [4.08, 0.332, 18.656], [6.751, 0.192, 21.238], [6.597, 0.104, 19.207], [9.419, 2.574, 16.527], [5.279, 1.281, 13.326], [2.941, 0.193, 22.76], [10.37, 6.979, 15.456], [0.086, 1.948, 20.747], [2.615, 8.944, 20.945], [9.216, 0.155, 18.117], [9.338, 5.443, 22.334], [6.75, 3.694, 21.238], [5.335, 1.948, 20.754], [7.73, 3.496, 17.165], [6.189, 4.891, 16.811], [2.94, 7.193, 22.759], [10.352, 8.926, 18.541], [2.614, 5.444, 20.947], [2.816, 10.001, 18.342], [7.859, 7.984, 12.527], [7.981, 5.218, 13.262], [10.0, 1.915, 13.697], [8.844, 4.95, 18.051], [6.089, 0.865, 11.598], [2.166, 8.013, 14.902], [9.142, 2.962, 14.893], [8.429, 6.446, 17.562], [5.181, 7.798, 15.711], [6.654, 9.452, 17.108], [7.033, 4.56, 12.283], [6.141, 9.345, 11.041], [1.457, 2.807, 14.139], [3.744, 5.204, 15.591], [7.594, 0.261, 17.893], [4.57, 9.354, 10.565]]}, "structure_after_r2SCAN": {"cell_angstrom": [10.5, 10.5, 28.0], "elements": "O O Si Si O O O O O Si O O O Si Si Si O O Si O Si O O Si O Si O Si O O O O O O O Si Si O Si O Si Si Si O O O Si Si O Si O O O O Si O O Si O O O O O O Si O O O O O Si O Hf O O O O Hf Hf Hf O O O O O Hf O Hf O Hf O O O O Hf Hf O O Hf O O O Hf Hf Hf O O O O Hf O O Hf O O Hf Hf O O O O O O O O Hf O Hf O O O O Hf O O O Hf Hf O Hf O O Hf O Be O O O O In O Be Be O O Be O In O Be Be", "tags": "01011100010100111110101100111011011000000010000101000001101110110101001122121222111121212111222212121112122211222112112212211112111212212221121211111111111111111", "positions_angstrom": [[4.548, 9.423, 6.279], [9.811, 3.648, 9.291], [1.286, 8.733, 8.888], [0.995, 1.028, 9.923], [4.716, 2.584, 15.516], [4.207, 0.374, 10.521], [8.358, 1.677, 8.45], [8.595, 7.397, 7.743], [8.01, 4.345, 7.555], [4.655, 6.724, 10.234], [7.079, 8.586, 5.79], [10.208, 1.363, 10.884], [4.397, 6.359, 8.666], [4.321, 5.8, 7.17], [6.174, 9.314, 15.526], [4.492, 1.244, 14.561], [8.523, 8.431, 10.02], [3.954, 8.107, 10.588], [9.161, 4.437, 10.527], [0.946, 1.65, 8.432], [9.33, 7.271, 9.174], [2.76, 8.645, 8.201], [6.238, 1.555, 9.758], [4.218, 4.158, 11.955], [8.089, 6.135, 5.564], [7.242, 4.876, 6.21], [7.111, 1.827, 17.272], [3.748, 1.829, 9.932], [5.006, 10.425, 15.357], [6.336, 0.711, 5.308], [4.025, 5.544, 11.161], [3.138, 3.783, 13.091], [6.229, 2.314, 7.347], [7.302, 9.478, 14.434], [10.329, 4.315, 14.418], [0.662, 1.818, 6.821], [0.393, 9.435, 6.214], [3.767, 2.085, 8.281], [6.037, 2.273, 5.749], [2.039, 2.406, 6.245], [8.977, 3.139, 8.019], [6.831, 1.205, 8.348], [10.061, 0.92, 12.428], [0.237, 0.528, 5.915], [6.647, 10.227, 7.727], [4.456, 2.57, 5.608], [3.451, 2.866, 6.864], [8.534, 9.166, 13.444], [1.895, 8.942, 5.772], [9.791, 5.216, 13.115], [9.952, 2.892, 6.736], [6.951, 3.549, 5.238], [3.434, 4.455, 7.146], [9.718, 8.455, 5.62], [8.378, 7.651, 6.156], [4.463, 2.994, 10.854], [2.221, 1.896, 10.515], [3.227, 8.516, 6.627], [8.647, 0.076, 12.567], [7.749, 3.846, 11.044], [0.858, 10.538, 12.786], [3.613, 6.975, 6.299], [5.676, 4.408, 12.812], [6.288, 6.876, 10.601], [6.135, 9.835, 6.229], [8.956, 5.954, 9.992], [0.512, 7.299, 9.065], [10.259, 4.476, 11.738], [0.296, 9.447, 7.827], [5.799, 5.492, 6.604], [7.256, 8.134, 11.007], [1.284, 9.904, 10.024], [1.725, 0.367, 21.076], [5.56, 9.121, 20.597], [4.327, 3.631, 18.209], [0.356, 0.371, 22.549], [1.418, 7.469, 19.012], [9.562, 2.117, 22.176], [1.724, 7.367, 21.075], [9.562, 9.115, 22.179], [6.805, 3.817, 18.955], [1.382, 5.926, 16.64], [0.653, 8.666, 16.529], [9.92, 8.926, 14.261], [5.605, 7.37, 22.555], [5.547, 5.484, 18.473], [8.417, 0.367, 22.604], [2.819, 4.378, 17.069], [2.837, 2.117, 20.792], [0.38, 5.82, 18.518], [1.846, 2.907, 16.212], [8.895, 6.755, 15.922], [0.357, 7.37, 22.55], [8.416, 3.868, 22.603], [4.309, 9.116, 22.18], [6.973, 7.367, 21.081], [9.375, 7.486, 18.441], [0.309, 5.623, 20.592], [1.376, 9.852, 14.542], [8.085, 2.117, 20.793], [1.627, 0.166, 18.606], [10.605, 6.579, 13.351], [3.578, 7.305, 16.122], [1.724, 3.867, 21.075], [5.547, 9.172, 18.495], [8.416, 7.366, 22.606], [5.605, 0.369, 22.554], [8.086, 5.618, 20.792], [3.705, 8.834, 17.602], [5.534, 2.049, 18.527], [8.087, 9.116, 20.793], [5.605, 3.869, 22.555], [4.309, 5.616, 22.181], [7.627, 3.48, 15.01], [1.515, 4.108, 18.729], [4.31, 2.116, 22.182], [5.656, 4.199, 14.864], [6.392, 7.328, 18.839], [0.31, 9.121, 20.592], [5.559, 5.622, 20.598], [3.82, 6.17, 17.878], [0.356, 3.868, 22.548], [3.164, 3.868, 22.603], [2.901, 0.98, 14.287], [0.741, 0.642, 15.829], [0.472, 1.669, 17.349], [4.298, 0.492, 18.496], [6.974, 0.366, 21.082], [6.809, 0.268, 19.061], [9.608, 2.745, 16.4], [5.474, 1.541, 13.326], [3.165, 0.367, 22.604], [10.65, 7.07, 15.262], [0.309, 2.122, 20.59], [2.838, 9.117, 20.789], [9.413, 0.281, 17.968], [9.561, 5.617, 22.177], [6.973, 3.868, 21.081], [5.558, 2.122, 20.597], [7.936, 3.664, 17.023], [6.372, 5.022, 16.654], [3.164, 7.367, 22.602], [10.589, 9.06, 18.361], [2.837, 5.617, 20.791], [3.046, 10.156, 18.174], [7.977, 8.016, 12.468], [8.186, 5.322, 13.131], [10.033, 2.075, 13.592], [9.061, 5.114, 17.921], [6.208, 0.934, 11.599], [2.363, 8.086, 14.754], [9.283, 3.101, 14.744], [8.69, 6.593, 17.392], [5.408, 7.887, 15.625], [6.875, 9.59, 16.986], [7.202, 4.602, 12.234], [6.209, 9.4, 11.077], [1.57, 2.857, 14.067], [3.94, 5.309, 15.479], [7.8, 0.408, 17.746], [4.638, 9.419, 10.607]]}, "run_times": ["melt and quench of 2 cells with the learned potential PET-MAD, 64 runs (161 atoms): 4,097 to 6,039 s each on 4 vCPUs (AMD EPYC).", "r²SCAN relaxation, 128 runs (161 atoms): 120 to 942 s each on 16 vCPUs (AMD EPYC, Intel Xeon).", "HSE06 single point, 4 runs (161 atoms): 430 to 622 s each on 16 vCPUs (AMD EPYC)."]}